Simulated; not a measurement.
{"formula": "K2LiNp2S6", "space_group": "C2/m", "property": "altermagnetism and spin splitting", "method": {"name": "r²SCAN+rVV10", "program": "dft", "known_error": "Its classing of a given order agreed with a second analysis for all 137 antiferromagnets in our tests, so it is as sure as the calculated order and structure."}, "notes": ["These values belong to the calculated collinear order, which may well not be the real one, and another order would have others.", "The values leave out spin–orbit coupling.", "The remaining notes are on the crystal's structure and ground state.", "A partly filled 5f shell has several states in r²SCAN, and a calculation can end in one that is up to 0.1 eV per atom above the lowest, with another gap and another ranking of the magnetic orders.", "The moments on neptunium are the spins alone, without the orbital moment, which opposes the spin and is usually as large or larger. The real moments on neptunium, and their order, may be quite different, or they may vanish.", "r²SCAN puts the filled 5f levels of neptunium too high and the empty ones too low, so the real gap may be much wider than r²SCAN's.", "r²SCAN+rVV10 can choose the wrong magnetic order, or give one to a crystal that really has none."], "structure": {"cell": {"a": 6.897, "b": 11.823, "c": 7.586, "beta": 106.3}, "sites": [["K", "4g", 0, 0.158, 0], ["Li", "2c", 0, 0, 0.5], ["Np", "4h", 0, 0.333, 0.5], ["S", "4i", 0.2856, 0, 0.31], ["S", "8j", 0.2338, 0.1758, 0.6968]], "relaxed_in": "r²SCAN+rVV10", "starting_structure": "a calculated one from the Alexandria database"}, "values": {"is_altermagnet": false, "largest_spin_moment_within_a_sphere_μB": 2.64}, "ground_state": {"method": "r²SCAN+rVV10", "program": "dft", "energy_above_hull_meV_per_atom": 77, "magnetic_order": "antiferromagnetic"}, "notes_on_the_results": {"notes": ["In the calculated order, spins are parallel out to 3.95 Å, and opposed in half of the Np–Np pairs at 3.97 Å. The real crystal's pattern can be another.", "It isn't an altermagnet, since a translation takes one spin's atoms to the other's, which makes the two spins' bands the same at every k-point. None of the orders that were searched is one."]}}